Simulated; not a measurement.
{"formula": "MnZr(AsO4)2", "space_group": "I-4m2", "property": "band gap and magnetic moments under pressure", "method": {"name": "r²SCAN+U (U = 1.7 eV on Mn), from cells of slightly less and more volume with the shape and atoms relaxed, at 0 K", "program": "dft", "known_error": "In our tests of r²SCAN on nine mostly stiff crystals without moments, the gap's dE/d ln V was on average 1.0 eV from the measured one and its dE/dP 7 meV per GPa, though a soft crystal's error per GPa can be many times that, and those tests say nothing of a magnet's slopes."}, "notes": ["The remaining notes are on the crystal's structure and ground state.", "In our tests on oxides of divalent Mn or Ni, the gap in r²SCAN with a U was mostly too narrow, by up to 1.8 eV.", "r²SCAN+U can choose the wrong magnetic order, or give one to a crystal that really has none."], "structure": {"cell": {"a": 6.79, "c": 6.148}, "sites": [["Mn", "2a", 0, 0, 0], ["Zr", "2c", 0, 0.5, 0.25], ["As", "2b", 0, 0, 0.5], ["As", "2d", 0, 0.5, 0.75], ["O", "8i", 0.191, 0, 0.6742], ["O", "8i", 0.3173, 0, 0.0628]], "relaxed_in": "r²SCAN+U (U = 1.7 eV on Mn)", "starting_structure": "a calculated one from the Alexandria database"}, "values": {"gap_slope_with_pressure_meV_per_GPa": -19.9, "gap_slope_with_log_volume_eV": 3.1, "least_direct_gap_slope_with_log_volume_eV": 3.11, "log_moment_slope_with_log_volume": 0.05, "hydrostatic_bulk_modulus_GPa": 155}, "ground_state": {"method": "r²SCAN+U", "program": "dft", "energy_above_hull_meV_per_atom": 0, "band_gap_eV": 3.21, "magnetic_order": "antiferromagnetic"}, "notes_on_the_results": {"notes": ["With 2% less and more volume (steps of 0.02 in ln V), and the shape and atoms relaxed, in the same magnetic order, the pressure changes by +3.29 and −2.93 GPa, which is a bulk modulus of 155 GPa. Each 1% of volume changes a by 0.43% and c by 0.15%.", "The r²SCAN+U gap changes by −64 meV when squeezed and by +60 meV when stretched, so dE/d ln V is 3.10 eV and dE/dP is −19.9 meV per GPa.", "The least direct gap changes by −64 meV when squeezed and by +60 meV when stretched, so its dE/d ln V is 3.11 eV and its dE/dP is −20.0 meV per GPa.", "The integral of the spin density's size, which is 0.41 μB per atom, changes by −0.10% when squeezed and by +0.09% when stretched, so d ln m/d ln V is 0.05."]}, "run_times": {"this_property": ["r²SCAN+U relaxation in a fixed cell, 6 runs (24 atoms, 144 k-points, spin-polarised): from 31 s to 65 s (both of those: 3 steps) on 16 vCPUs (AMD EPYC), summing to 4.9 min.", "r²SCAN+U single point with band energies, 3 runs (24 atoms, 144 k-points, bands at 53 k-points, spin-polarised): 39 to 47 s each on 16 vCPUs (AMD EPYC), summing to 2.2 min.", "Together these used 1.9 vCPU-hours."]}}